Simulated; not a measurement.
{"formula": "Mg5Ag", "space_group": "P-62m", "property": "relaxed structure and formation energy", "method": {"name": "r²SCAN", "program": "dft", "known_error": "On alloys and other crystals with few anions or none in our tests, it missed measured formation enthalpies by 0.05 eV per atom and volumes by 1.5% on average. Its competing phases and elements may have used any of our builds. Put on one zero, their energies agreed within 0.13 meV per atom in nine of ten, but about one magnetic run in fifty ended in another state."}, "notes": ["A learned potential took the relaxation's first steps, and DFT finished it. No distortion of lower symmetry was looked for, except any that an order of spins or orbitals brings, so the crystal may be unstable against one.", "The hull is built from a list of measured and predicted phases of these elements, in the same method. Most of those were relaxed by a learned potential and then loosely by DFT, which in a few left the potential's cell as it was.", "In our tests the cohesive energies of 22 transition metals missed by 0.4 eV per atom on average, and a compound carries its elements' errors in proportion.", "The states at the Fermi level are averaged over about 0.1 eV.", "A label such as Mg1 counts that element's sites, in the structure's order.", "The formation energy is relative to hcp Mg and fcc Ag.", "The relaxed crystal is itself among the listed phases, one from the Materials Project."], "structure": {"cell": {"a": 5.38, "c": 4.932}, "sites": [["Mg", "2c", "1/3", "2/3", 0], ["Mg", "3g", 0.3212, 0, 0.5], ["Ag", "1a", 0, 0, 0]], "relaxed_in": "r²SCAN", "before_relaxation": {"source": "a calculated one from the Open Quantum Materials Database", "space_group": "P-62m", "cell": {"a": 5.382, "c": 4.964}, "sites": [["Mg", "2c", "1/3", "2/3", 0], ["Mg", "3g", 0.3222, 0, 0.5], ["Ag", "1a", 0, 0, 0]]}}, "values": {"formation_energy_eV_per_atom": -0.063, "energy_above_hull_meV_per_atom": 29, "cohesive_energy_eV_per_atom": 1.97, "band_gap_eV": 0.0, "states_at_fermi_level_per_eV_per_atom": 0.26, "unenhanced_sommerfeld_coefficient_mJ_per_K2_per_mol_of_atoms": 0.62, "density_g_per_cm3": 3.08, "volume_Å3_per_atom": 20.61, "magnetic_order": "none", "dimensions_of_bonding": 3, "is_polar": false, "nearest_neighbours_Å": {"Mg–Mg": 2.99, "Mg–Ag": 3.01}, "neighbours": {"Mg1": "9 Mg (6 at 3.07 and 3 at 3.11 Å) and 3 Ag at 3.11 Å [anticuboctahedron]", "Mg2": "10 Mg (2 at 2.99, 4 at 3.07 and 4 at 3.16 Å) and 2 Ag at 3.01 Å [anticuboctahedron]", "Ag": "12 Mg (6 at 3.01 and 6 at 3.11 Å) [anticuboctahedron]"}, "lowest_mixture_of_other_formulas": [{"formula": "Mg26Ag7", "space_group": "Fm-3", "share_of_atoms": 0.786, "formation_energy_eV_per_atom": -0.117, "structure_is_from": "the Materials Project"}, {"formula": "Mg", "share_of_atoms": 0.214}], "energy_above_that_mixture_meV_per_atom": 29}, "notes_on_the_results": {"notes": ["Another structure of this formula, one from the Materials Project in space group R32, lies 9 meV per atom above the crystal.", "No moments survive from a start with parallel spins."]}, "run_times": {"relaxation_and_ground_state": ["The learned potential PET-MAD, first guess at the structure, which DFT may not use (6 atoms): 14 s on 4 vCPUs (Intel Xeon).", "r²SCAN single point, 4 runs (6 atoms): from 6 s (5×5×5 k-mesh, spin-polarised) to 10 s (7×7×7 k-mesh, spin-polarised, light settings) on 4 vCPUs (AMD EPYC), summing to 32 s.", "r²SCAN relaxation (6 atoms, 392 k-points, 5 steps): 13 s on 4 vCPUs (AMD EPYC).", "r²SCAN single point with band energies (6 atoms, 8×8×8 k-mesh, bands at 147 k-points): 13 s on 4 vCPUs (AMD EPYC).", "Together these used 4.8 vCPU-minutes."]}}